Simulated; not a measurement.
{"formula": "Ca4TiN4", "space_group": "P-1", "property": "point defect", "of": {"defect": "Sm on Ca's site", "site": ["Ca", "2i", 0.2706, 0.5191, 0.9274]}, "method": {"name": "r²SCAN supercell at one k-point, searched from several starting structures in PBEsol, corrected for its size, and set against HSE06's band edges, with the 4f electrons of Sm held in the core, as many as Sm³⁺ has", "program": "VASP 6.6.1, with our DFT code for the band edges and the permittivity, and pydefect 0.10.1 for the correction", "known_error": "This sort of defect wasn't checked systematically, but donors' levels deeper than 0.1 eV were 0.4 eV from measured ones on average, and anion vacancies' 0.6 eV; any level at which the 4f shell of Sm gains or loses an electron is missing, and so is any charge that needs one; formation energies were 0.5 eV off for Schottky and Frenkel pairs, nearly all in halides, and a like calculation of neutral oxygen vacancies was 0.8 eV off."}, "notes": ["The remaining notes are on the crystal's structure and ground state.", "The gap in r²SCAN is typically 20 to 30% too narrow, by our tests."], "caution": "Some of these results are doubtful; see the notes after them.", "structure": {"cell": {"a": 5.972, "b": 6.009, "c": 8.957, "alpha": 71.69, "beta": 79.55, "gamma": 67.97}, "sites": [["Ca", "2i", 0.2287, 0.4204, 0.3231], ["Ca", "2i", 0.2358, 0.9543, 0.1063], ["Ca", "2i", 0.2611, 0.7703, 0.5189], ["Ca", "2i", 0.2706, 0.5191, 0.9274], ["Ti", "2i", 0.284, 0.1523, 0.7435], ["N", "2i", 0.0294, 0.2916, 0.8898], ["N", "2i", 0.1186, 0.1674, 0.5718], ["N", "2i", 0.482, 0.3649, 0.696], ["N", "2i", 0.487, 0.824, 0.8639]], "relaxed_in": "r²SCAN", "starting_structure": "a measured one from the Crystallography Open Database"}, "values": {"host_band_gap_eV": 2.48, "stable_charges": [1, 0], "transition_levels": [{"charges": "+1/0", "above_valence_band_eV": 2.33, "below_conduction_band_eV": 0.15}], "formation_energy_with_fermi_level_at_valence_band_top_eV": {"+1": -1.73, "0": 0.6, "-1": 3.88}, "formation_energy_with_fermi_level_in_mid_gap_eV": -0.49, "growth_for_these_energies": {"favours_the_defect": "most", "chemical_potentials_from_elements_at_0_K_eV": {"Sm": -0.72, "Ca": 0.0}, "in_equilibrium_with": ["elemental Ca", "solid SmN from the Materials Project", "solid TiN from the Materials Project"]}, "unpaired_electrons_outside_4f_shells": {"+1": 0, "0": 1}, "capture_of_a_carrier": {"charge_before": 0, "captures": "hole", "zero_phonon_line_eV": 2.33, "relaxation_energy_eV": 0.57, "mean_phonon_energy_meV": 48, "huang_rhys_factor": 11.8, "classical_barrier_to_nonradiative_capture_eV": 1.35, "emission_peak_if_radiative_eV": 1.76, "emission_width_at_300_K_eV": 0.46}}, "ground_state": {"method": "r²SCAN", "program": "our DFT code", "energy_above_hull_meV_per_atom": 0, "magnetic_order": "none"}, "notes_on_the_results": {"notes": ["Charges from +1 to −1 were calculated, in a supercell of 54 atoms whose images lie 9.8 Å apart. There, at one mean-value k-point, away from Γ, VASP relaxed twelve defect structures with PBEsol, and then, with r²SCAN, the best at each charge that the defect held. A relaxation stops, often at its first step in the second functional, once it is predicted to gain under 4 meV more in the first or 8 meV in the second, and that gain is counted. One that runs out of steps may have up to 50 meV left. The size correction (after Kumagai and Oba) uses a static permittivity of 14.0 to 18.1 by axis. Of three sites it is on the one that is lowest at a charge of +1, by 0.10 and 0.10 eV in PBEsol. Its other charges were started only there, and on another site its levels may differ. Of the four sites that Ca has, only three were calculated.", "Aligned by the mean electrostatic potential, HSE06's valence-band top lies 0.46 eV below r²SCAN's, and its conduction-band bottom 0.10 eV above r²SCAN's, whose gap is 1.93 eV with the supercell's settings. Unless it is said below, a deep level stays put while those edges move, so its depth changes by that edge's shift.", "At a charge of +1, it has 5 N at 2.34 to 2.46 Å, where Ca had 5 N at 2.40 to 2.49 Å. At a charge of 0, with one unpaired electron and 60% of the atoms' spin on one Sm and three Ca, it has 5 N at 2.40 to 2.47 Å, where Ca had 5 N at 2.40 to 2.49 Å.", "At a charge of 0 the defect can capture a hole from the valence-band top, which frees 2.33 eV. The atoms then move, by 1.9 amu^½ Å in mass-weighted distance, and give 0.57 eV to phonons, so the emission peaks at 1.76 eV. Of that relaxation, 0.22 eV is the correction for the cell's size, mostly for the ions' polarisation beyond it. The motion and its forces are only those within the cell. By the forces that set off that motion, the phonons' mean energy is 48 meV, and so the Huang–Rhys factor is 12. That makes the band 0.39 eV wide at half its height in the cold, and 0.46 eV at 300 K. The two states' parabolas cross 1.4 eV up, which is the classical barrier to capture without light. Any error in HSE06's gap passes into these energies. Stiff modes rule the phonons' mean energy, so the Huang–Rhys factor is a lower bound. This isn't the light of a transition within Sm's own d or f shells, which wasn't calculated. In our tests in GaN, this method's emission peaks were 0.15 to 0.9 eV too low.", "The 4f electrons of Sm are held in the core, so any band edge, level or trapping that they would bring is left out. At a charge of −1 the extra electrons spread widely from each of the search's usual starting structures that settled in PBEsol, whose conduction band lies too low. So four distorted starting structures were relaxed again at a k-point where that band lies 0.13 eV higher. None gave a settled structure with those electrons localised in the gap. A DX centre isn't ruled out.", "N₂ is taken as no richer than at 1000 K and 1 bar, and all else is at 0 K. With the Fermi level less than 1.73 eV above the valence-band top its energy is below zero, so it would form until it had pushed the Fermi level back.", "At a charge of −1, where it isn't stable, the last carriers may be the band's own, which only so small a cell holds near the defect. Only the nearest neighbours are listed, so longer bonds may be left out. HSE06 often makes so wide a gap too narrow, by a few tenths of an eV or, in the widest, by over 2 eV, so levels may lie further from one edge or both than is given, and one just inside the true gap may be missed. The edges' error also passes into the formation energies of charged states, and of those with a shallow or localised carrier."]}, "run_times": {"this_property": ["Our DFT code, r²SCAN single point (18 atoms, 32 k-points): 10 s on 4 vCPUs (AMD EPYC).", "Our DFT code, HSE06 single point (18 atoms, 32 k-points): 2.0 min on 16 vCPUs (AMD EPYC).", "Our DFT code, r²SCAN single point with band energies (18 atoms, 75 k-points, bands at 4 k-points): 7 s on 16 vCPUs (AMD EPYC).", "Our DFT code, r²SCAN DFPT Γ-point phonons, permittivity and Born charges with their ground state (18 atoms, 60 k-points, further k-points of its own for the field's response): 84 s on 16 vCPUs (AMD EPYC).", "pydefect, finite-size charge corrections, 17 runs: 1 to 3 s each on 4 vCPUs, summing to 33 s.", "Its runs, timed or not, include those on the perfect crystal, and any on an element, but not those behind its hull of competing phases."]}}